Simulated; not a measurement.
{"molecule": "WCl2", "what": "The cross section and rate for the ionisation of tungsten dichloride by electrons, with its polarisability, in the gas", "formula": "Cl2W", "about": "Each species is calculated as one molecule in vacuum, in its lowest form found. Molecules are chosen to fill series, and some have never been made.", "series": ["The ions of MCl2, in the gas", "The ions of WClX, in the gas", "The ions of WX2, in the gas", "The ions of WOₙCl2, in the gas", "The ions of WHₙCl2, in the gas", "The ions of WH₂₋ₙClₙ, in the gas", "The ions of WFₙCl2, in the gas", "The ions of WF₂₋ₙClₙ, in the gas", "The ions of WClₙ, in the gas", "The ions of WCl2Brₙ, in the gas", "The ions of WCl₂₋ₙBrₙ, in the gas", "The ions of WCl₂₋ₙ(NH2)ₙ, in the gas", "The ions of WCl₂₋ₙ(OH)ₙ, in the gas"], "method": {"structure": "The lowest form found of the neutral, a quintet, from starts that the learned potential OrbMol-v2 proposed. It was relaxed in ωB97X-D3(BJ), in PySCF.", "cross_section": "The binary-encounter-Bethe (BEB) model of Kim and Rudd (Phys. Rev. A 50, 3954), a formula with no fitted constant, on the binding and kinetic energies of Hartree–Fock orbitals from PySCF 2.15.1. Those are in def2-TZVP. The level with the largest share (94%) of the orbital that ωB97X-D3(BJ)'s ion lacks is moved to ωB97M-V's vertical ionisation energy, as is any that lies above that, and the others keep Hartree–Fock's energies, which are often too deep. The rates depend strongly on those levels, so they're rougher than the peak. It's the total over all the ions that a collision gives, but leaves out excitation followed by autoionisation. Orbitals of like energies are listed together. Atoms beyond Ne have that basis uncontracted, and SBKJC core potentials, after Huo and Kim (Chem. Phys. Lett. 319, 576). Ionisation from those cores is left out.", "on_G₀W₀'s_levels": "The same sum, on ωB97X-D3(BJ)'s orbitals in that basis, with their binding energies from PySCF's G₀W₀ (density-fitted, by analytic continuation), and with no level moved. Each estimates a band of the photoelectron spectrum, without spin–orbit coupling, though beyond about 20 eV a real band often breaks up into satellites. Levels that DFT puts deeper than 40 eV only keep DFT's energies, and are marked so. A level's make-up is Löwdin's, in the free atoms' orbitals. Each spin has levels of its own, which only roughly stand for the ion's multiplets.", "dipole_and_polarisability": "ωB97M-V without its VV10 term, in PySCF, with all electrons in x2c-TZVPPall and diffuse functions. The polarisability is the electronic part alone, from the dipole in small static fields."}, "checks_against_measurements": ["On 1 measured peak cross section of a transition metal's compound, BEB on Hartree–Fock's levels is off by 0.30 Å² (2.0%), but that is too few to judge. BEB on G₀W₀'s levels is off by 9.7%.", "The rates, and the cross sections away from the peak, aren't checked.", "On 23 measured first photoelectron bands of transition metals' compounds (mostly closed shells), G₀W₀ is off by a mean of 0.25 eV (2.6%) and at most 0.7 eV, which passes the limit of 5% that was set beforehand. Their deeper levels aren't checked.", "On 16 measured polarisabilities (of hydrides, halides, three metallocenes and OsO4), ωB97M-V is off by a mean of 0.31 Å³ (3.6%), which passes the limit of 6% that was set beforehand, as do its trends. It had no case like this one, so this counts as unchecked."], "doubts": ["Some of these results are doubtful; see the notes after them."], "vertical_ionisation_energy_eV": {"ωB97M-V": 8.3, "PBE0-D3(BJ)": 8.29, "r²SCAN-D4": 8.16, "B2GP-PLYP-D3(BJ)": 8.17, "CCSD(T)": 8.21}, "Hartree–Fock_orbitals_[binding_eV,kinetic_eV,electrons]": [[9.6, 42.6, 1, "moved to the ionisation energy"], [10.2, 27.1, 1], [11.1, 41.5, 2], [12.7, 22.7, 4], [12.9, 22.3, 1], [13.2, 25.4, 2], [13.6, 26.3, 2], [14.4, 28.4, 1], [14.8, 24.5, 1], [15.2, 26.3, 1], [29.1, 15.6, 4], [50.3, 51.3, 1], [51.9, 50.3, 2], [57.0, 49.0, 3], [92.4, 37.0, 1], [96.3, 36.0, 1]], "BEB_cross_section_Å²": {"10 eV": 0.148, "12 eV": 0.519, "15 eV": 1.95, "20 eV": 4.87, "30 eV": 8.35, "50 eV": 10.9, "70 eV": 11.3, "100 eV": 10.8, "200 eV": 8.41, "500 eV": 4.86, "1000 eV": 2.93}, "its_peak": {"eV": 68, "Å²": 11.3}, "BEB_rate_coefficient_for_Maxwellian_electrons_m³_per_s": {"kT = 2 eV": {"value": 3.5e-16, "with_the_methods'_highest_and_lowest_ionisation_energies": [3.5e-16, 3.6e-16]}, "kT = 3 eV": {"value": 2.7e-15, "with_the_methods'_highest_and_lowest_ionisation_energies": [2.7e-15, 2.8e-15]}, "kT = 5 eV": {"value": 1.7e-14, "with_the_methods'_highest_and_lowest_ionisation_energies": [1.7e-14, 1.7e-14]}, "kT = 10 eV": {"value": 8.5e-14, "with_the_methods'_highest_and_lowest_ionisation_energies": [8.5e-14, 8.6e-14]}}, "on_G₀W₀'s_levels": {"G₀W₀_levels_[binding_eV,kinetic_eV,electrons,make-up]": [[8.1, 44.2, 1, "65% W 5d, 33% Cl 3p"], [9.3, 42.7, 2, "89% W 5d"], [9.5, 27.6, 1, "47% W 6s, 45% W 5d"], [12.1, 22.9, 3, "96% Cl 3p"], [12.3, 23.4, 4, "90% Cl 3p"], [12.9, 26.4, 3, "77% Cl 3p, 21% W 5d"], [13.9, 24.9, 1, "78% Cl 3p"], [14.2, 26.1, 1, "73% Cl 3p"], [24.6, 15.8, 3, "93% Cl 3s"], [24.9, 15.2, 1, "85% Cl 3s"], [47.5, 50.8, 2, "100% W 5p", "DFT's"], [48.5, 49.6, 1, "98% W 5p", "DFT's"], [50.4, 49.6, 3, "99% W 5p", "DFT's"], [83.9, 37.4, 1, "99% W 5s", "DFT's"], [85.8, 37.0, 1, "99% W 5s", "DFT's"]], "BEB_cross_section_Å²": {"10 eV": 0.297, "12 eV": 0.909, "15 eV": 2.96, "20 eV": 6.21, "30 eV": 10.0, "50 eV": 12.6, "70 eV": 12.9, "100 eV": 12.3, "200 eV": 9.42, "500 eV": 5.4, "1000 eV": 3.24}, "its_peak": {"eV": 65, "Å²": 13.0}, "BEB_rate_coefficient_for_Maxwellian_electrons_m³_per_s": {"kT = 2 eV": 5.6e-16, "kT = 3 eV": 3.9e-15, "kT = 5 eV": 2.3e-14, "kT = 10 eV": 1e-13}, "agreement": "Its first level, at 8.14 eV, is 2% below ωB97M-V's vertical ionisation energy without its spin–orbit shift. Its peak is 15% above that on Hartree–Fock's levels, and its rate at kT = 3 eV is 46% above theirs."}, "in_ωB97M-V": {"dipole_moment_D": 1.59, "mean_polarisability_Å³": 10.9}, "atoms_in_ωB97X-D3(BJ)_Å": "W 0.000 0.000 0.000; Cl 2.251 0.248 0.149; Cl -1.759 0.736 -1.231", "notes_on_the_results": {"doubts": ["The triplet of WCl2 lies too close to its quintet to be sure of its spin."]}, "run_times": ["ωB97X-D3(BJ) relaxations of a neutral species, with its vibrations, and its single points in four functionals and with spin–orbit coupling, and its ions at that structure, its Hartree–Fock orbitals and its dipole in small fields, in PySCF (3 atoms): 1,065 s on 4 vCPUs (AMD EPYC).", "ωB97X-D3(BJ) single points of a neutral and its cation, with the neutral's Hartree–Fock orbitals and G0W0 levels, in PySCF (3 atoms): 50 s on 4 vCPUs (AMD EPYC)."]}